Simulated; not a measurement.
{"formula": "RbCeGaS4", "space_group": "P2_1/m", "property": "band gap", "method": {"name": "HSE06, without phonons or spin–orbit coupling, but for the values that name the coupling", "program": "dft", "known_error": "In our three tests on gaps that end in an empty f level, HSE06 without spin–orbit coupling lay 0 to 1.1 eV above the measured optical gap."}, "notes": ["The remaining notes are on the crystal's structure and ground state.", "r²SCAN leaves the 4f electron of trivalent Ce at the Fermi level, which can make an insulator a metal. A partly filled 4f shell has several states in r²SCAN, and a calculation can end in one that is up to 0.1 eV per atom above the lowest."], "caution": "The crystal's structure or ground state is in some doubt; see the notes after the results.", "structure": {"cell": {"a": 6.463, "b": 6.553, "c": 8.98, "beta": 109}, "sites": [["Rb", "2e", 0.2479, 0.25, 0.4439], ["Ce", "2e", 0.2647, 0.25, 0.9448], ["Ga", "2e", 0.7217, 0.25, 0.8287], ["S", "2e", 0.921, 0.25, 0.668], ["S", "2e", 0.9455, 0.25, 0.081], ["S", "4f", 0.4812, 0.5114, 0.7964]], "relaxed_in": "r²SCAN+rVV10", "starting_structure": "a calculated one from the Alexandria database"}, "values": {"band_gap_eV": 1.31, "gap_type": "direct", "valence_top_at": "Γ", "conduction_bottom_at": "Γ", "least_direct_gap_eV": 1.31, "band_gap_with_spin_orbit_eV": 1.21}, "ground_state": {"method": "r²SCAN+rVV10", "program": "dft", "energy_above_hull_meV_per_atom": 71, "band_gap_eV": 0.52, "magnetic_order": "none"}, "notes_on_the_results": {"notes": ["The gap with spin–orbit coupling is HSE06's, less the 0.10 eV that the coupling takes from the gap in r²SCAN on this structure.", "The remaining notes are on the crystal's structure and ground state.", "Its Ce comes out tetravalent, with no moment, which is doubtful in a compound without N, O, F or Cl: in our tests Ce was trivalent in all 30 such compounds that had a gap and a measured structure, though most of their formulas ask for that. So the real crystal, if it exists, may have moments on Ce, and then a narrower gap or none, whatever the method's usual error."]}, "run_times": {"this_property": ["HSE06 single point with band energies (14 atoms, 54 k-points, bands at 7 k-points): 3.4 min on 32 vCPUs (Intel Xeon).", "r²SCAN single point (14 atoms, 24 k-points): 15 s on 4 vCPUs (Intel Xeon).", "r²SCAN single point (14 atoms, 120 k-points): 11 s on 16 vCPUs (Intel Xeon).", "r²SCAN single point with band energies (14 atoms, 72 k-points, bands at 128 k-points): 14 s on 16 vCPUs (Intel Xeon).", "r²SCAN single point with band energies (14 atoms, 72 k-points, bands at 14 k-points): 25 s on 4 vCPUs (Intel Xeon).", "r²SCAN+SOC single point with band energies (14 atoms, 48 k-points, with a search for the band edges over many further k-points): 18 s on 16 vCPUs (Intel Xeon).", "Together these used 2.0 vCPU-hours.", "Of these, the runs added for a study of the band edges with spin–orbit coupling (methods run: r²SCAN, r²SCAN+SOC) used 14 vCPU-minutes.", "A calculation may also rest on runs that weren't added for it."]}}